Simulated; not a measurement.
{"formula": "BaSnS3", "space_group": "C2/c", "property": "refractive index and optical absorption", "method": {"name": "r²SCAN+rVV10 by independent particles, moved to HSE06's gap, without excitons, local fields, phonons or spin–orbit coupling", "program": "dft", "known_error": "In our tests on 54 crystals with direct gaps over 1.2 eV, it missed the refractive index measured below the gap by 3% on average, while Abbe numbers were about a quarter too high, and absorption near the edge was often only half the measured."}, "notes": ["The onsets share the error of HSE06's gap. In our tests on 150 semiconductors to which it gave 1 to 4 eV, HSE06 missed the measured gap by 0.3 eV on average, and was up to about 1 eV too narrow in ionic ones.", "Coordinates of k are in the reciprocal axes of the conventional cell.", "The remaining notes are on the crystal's structure and ground state.", "The gap in r²SCAN+rVV10 is typically 20 to 30% too narrow, by our tests."], "caution": "Some of these results are doubtful; see the notes after them.", "structure": {"cell": {"a": 6.785, "b": 11.913, "c": 6.452, "beta": 100.75}, "sites": [["Ba", "4e", 0, 0.3254, 0.25], ["Sn", "4a", 0, 0, 0], ["S", "4e", 0, 0.8316, 0.25], ["S", "8f", 0.2407, 0.4179, 0.6836]], "relaxed_in": "r²SCAN+rVV10", "starting_structure": "a calculated one from the Open Quantum Materials Database"}, "values": {"refractive_index_at_long_wavelengths": 2.51, "electronic_permittivity": 6.29, "refractive_index_at_589_nm": 2.86, "refractive_index_at_589_nm_by_polarisation": {"at 34° from c": 2.68, "at 24° from a": 2.89, "along b": 3.03}, "birefringence_at_long_wavelengths": 0.063, "birefringence_at_589_nm": 0.35, "abbe_number": null, "onset_of_direct_absorption_at_1_per_μm_eV": 2.05, "onset_above_band_gap_eV": 0.33, "onset_of_direct_absorption_at_10_per_μm_eV": 2.87, "direct_absorption_at_589_nm_per_μm": 3.8, "efficiency_of_an_ideal_solar_cell_0.5_μm_thick_by_direct_absorption_percent": 17.3}, "ground_state": {"method": "r²SCAN+rVV10", "program": "dft", "energy_above_hull_meV_per_atom": 60, "magnetic_order": "none"}, "notes_on_the_results": {"notes": ["Every transition is moved up by 0.53 eV, which makes the least direct gap 2.04 eV, as in HSE06. The band gap in HSE06 is 1.72 eV, and without phonons nothing is absorbed between the two.", "The transition across r²SCAN+rVV10's least direct gap, at the zone-boundary point k = (0.5, 0.5, 0), is forbidden or nearly so: its Kane energy 2|p|²/m is under 0.01 eV. The first transition at that point whose mean Kane energy is 1 eV or more lies 2.38 eV higher.", "Some polarisation reaches 1 per μm at 2.04 eV, and at 2.27 eV all of them do, a spread of 0.23 eV. The first polarisation lies along b and the last at 35° from c, 90° apart.", "Up to 9 eV, the mean ε₂, smoothed by 0.1 eV, has peaks of 2.5 at 3.2 eV and 14 at 6.1 eV.", "Light of 589 nm lies above the direct gap, so the index there is the real part of a complex one, which we haven't tested and which can change fast with the wavelength. The mean index rises by 0.1259 from 656 to 486 nm, for an Abbe number of 14.7, which doesn't count, since the crystal absorbs at or near those wavelengths.", "Sunlight (AM1.5G) offers 21.8 mA/cm² above the band gap of 1.72 eV, of which a film 500 nm thick on a mirror, with no reflection at its front, absorbs 13.3 by direct transitions. With only the radiative loss of a perfect absorber with that gap, a film's efficiency would be 17.3%. With so indirect a gap a real film also absorbs with a phonon's help, as silicon does, and could be far more efficient.", "The remaining notes are on the crystal's structure and ground state.", "The crystal lies 60 meV per atom above another structure of this formula, one from the Materials Project in space group Pnma."]}, "run_times": {"this_property": ["HSE06 single point with band energies (10 atoms, 64 k-points, bands at 2 k-points): 19 s on 16 vCPUs (AMD EPYC).", "r²SCAN+rVV10 single point with independent-particle optics (10 atoms, 80 k-points, 99 bands, k·p interpolation between the k-points): 48 s on 4 vCPUs (AMD EPYC).", "r²SCAN+rVV10 single point with independent-particle optics (10 atoms, 80 k-points, 1 k-point for the optics, 29 empty bands): 28 s on 4 vCPUs (AMD EPYC).", "Together these used 10 vCPU-minutes."]}}